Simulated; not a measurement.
{"film": "amorphous In–Ga–Zn oxide (In:Ga:Zn = 2:1:2)", "defect": "one added H", "method": "Plane-wave PAW DFT in VASP 6.6.1, with the potentials In_d, Ga_d_GW, Zn, O and H, at 450 eV, in a periodic amorphous cell of about 72 metal atoms, made self-consistent at the one k-point (¼, ¼, ¼). Each run begins with a rough one in PBEsol, which in a charged cell gives a BRMIX warning, as it starts from neutral atoms. Every run is a single point at a structure that r²SCAN relaxed in our DFT code, in a cell that a learned potential had quenched. A defect's structure is a minimum from a search about one site. It needn't be the lowest there, nor its charge the stable one. The cell has one defect for about 100 O, and a uniform background cancels any charge. Its O are matched to the perfect film's by the least movement, which also names any vacant site, and a distance from the defect is from the nearest of that site and its H. r²SCAN and LAK are meta-GGAs, and HSE06 is a screened hybrid. A shift is a core electron's binding energy, as XPS sees it, less its element's mean in the perfect cell. An initial-state shift has no hole, and is that of the depth of r²SCAN's 1s level, for the metals too. A shift with the hole comes from the cost in total energy of taking an electron from one atom's O 1s, In 3d, Ga 2p or Zn 2p shell and out of the cell, while the valence electrons relax, without spin, and the atoms and the other core electrons are held. That cost less the 1s level's depth is set against its mean over eight O, or two atoms of that metal, drawn at random from the perfect cell, and the difference is added to the initial-state shift. A defect's cell is aligned with the perfect one on the levels of the half of the atoms that lie furthest from the defect. The atoms described are any hydroxyl's O, the nearest metal to any H on metal and, where electrons are trapped, the nearby metal or pair of metals whose spheres gain most s electrons in r²SCAN. Beside an H, those must also match the metals that hold the electrons in our DFT code. If that leaves no O or no metal, the most changed one is added, which is that within 4 Å whose 1s level the defect moves most, up or down. In, Ga and Zn count as bonded to O within 2.65, 2.35 and 2.5 Å, and to H within 2.45, 2.2 and 2.25, and H to O within 1.3.", "film's_making": "The film is modelled by 7 cubic, periodic and stoichiometric cells of 161 atoms, with no surface and no hydrogen of their own. A learned potential cooled each from a melt, at 10 K/ps from 1,900 to 700 K, at no pressure. 1 more of this film's cells was dropped for beginning to crystallise. r²SCAN relaxed the cells to zero pressure, though a cube keeps a shear stress of about 1 GPa, and aged them: it put a vacancy (neutral, and +2) or a proton at each O, or a hydride beside each metal atom, relaxed, undid that and relaxed again, and kept any form that was over 0.04 eV lower with no O–O or metal–metal bond. A wider search can still find lower ones. A sputtered or ALD film isn't made so, and its structure may differ.", "known_errors": "An initial-state shift can have the wrong sign beside a defect: in our first 450 or so defects, r²SCAN's hole added 0.4 to 1.0 eV at a hydroxyl, and took 0.3 to 1.0 eV from a metal with trapped electrons, 0.2 ± 0.1 from a hydride's metal and 0.1 ± 0.2 from an O beside a vacancy. Beside a charged defect that was alone, with no free carriers, the shifts would be roughly 0.2 eV higher for each positive charge and lower for each negative one, which can be 100% of them, and that isn't added. The few drawn atoms leave the zero of the shifts with a hole unsure by about 0.04 eV, or 8% of a shift of 0.5 eV. In five defects' cells, a cutoff of 600 eV or four k-points moved r²SCAN's shifts by at most 0.01 eV, or 2% of their mean size. Between gases, such shifts were within about 5% of those of PySCF with all electrons, though each metal had only two or three gases. No larger cell was tried, and no second code has repeated a film.", "lab_check": "Against hydroxyls' measured O 1s shifts in eight crystalline hydroxides and oxyhydroxides, r²SCAN's were 14% (0.16 eV) off on average, mostly too small, which passes our bar of 25%. LAK's and HSE06's were 12% off. In amorphous InGaZnO₄, ZnGa₂O₄ and ZnAl₂O₄, seven separations of O 1s from a metal's line, less the same in that metal's own oxide, were 92% (0.23 eV) off in r²SCAN, which misses that bar, though the sources themselves scatter by 0.1 to 0.3 eV. The shifts of metal–metal bonds in GaSe and InSe had the right sign and were 33% too small, but are too few for a test. No shift at a vacancy or a hydride was checked.", "series": "XPS shifts: added H atoms in amorphous In–Ga–Zn oxide (In:Ga:Zn = 2:1:2)", "cell": {"name": "cell 7, site 159", "atoms_with_no_defect": "In28 Ga14 Zn28 O91", "side_Å": 12.69, "film's_density_g/cm³": 6.03}, "charge": "+1", "hydrogen_is": "a hydroxyl", "atoms_within_4_Å_of_the_defect_or_described_below,_by_their_numbers_in_this_cell,_xyz_in_Å": "H 161: 0.00 0.00 0.00; O 74: 0.70 0.65 0.20; O 95: -1.06 -1.48 0.40; In 1: -0.31 2.22 1.09; In 12: 0.75 -2.40 0.37; O 141: 1.55 -1.53 -1.34; In 4: 1.52 1.66 -1.54; O 86: -1.99 1.01 1.82; O 159: -2.05 1.95 -0.89; Zn 66: -1.83 -1.00 2.13; In 20: -2.32 -1.97 -1.21; O 101: 0.18 1.35 -3.01; Zn 69: -1.73 1.20 -2.61; Ga 34: -3.20 1.16 0.33; O 111: 0.43 3.37 -0.60; O 120: 1.54 -2.17 2.28; O 140: -1.95 -0.71 -2.87; O 160: 3.34 0.69 -1.04; Ga 32: 3.37 -1.13 -1.24; O 109: -3.72 -0.50 -0.31; O 148: -0.75 -3.32 -1.99; O 107: 0.11 2.47 3.12", "atoms": [{"line": "O 1s of atom 74", "is": "a hydroxyl's O", "neighbours_(and_how_many_O_each_metal_has)": "In at 2.07 Å (6 O), In at 2.17 Å (5 O); H at 0.979 Å", "from_the_defect_Å": 0.98, "in_the_perfect_film": "In at 2.06 Å (6 O), In at 2.08 Å (4 O), In at 2.16 Å (5 O)", "moved_from_there_Å": 0.36, "initial-state_shift_in_r²SCAN_eV": 0.4, "of_which_the_change_from_the_perfect_film_eV": 0.89, "shift_with_the_hole_eV": {"r²SCAN": 1.06, "LAK": 1.21, "HSE06": 1.08}}, {"line": "In 3d of atom 12", "is": "the most changed metal within 4 Å", "neighbours": "O at 2.03, 2.07, 2.08 and 2.11 Å; nearest metal Ga at 3.32 Å", "from_the_defect_Å": 2.54, "in_the_perfect_film": "O at 2.01, 2.06, 2.08 and 2.09 Å; nearest metal Ga at 3.19 Å", "moved_from_there_Å": 0.94, "initial-state_shift_in_r²SCAN_eV": 0.55, "of_which_the_change_from_the_perfect_film_eV": 0.41, "shift_with_the_hole_eV": {"r²SCAN": 0.63, "LAK": 0.6, "HSE06": 0.66}}], "other_atoms_within_4_Å": {"columns": "the atom (and its neighbours), its distance from the defect in Å, its initial-state shift in r²SCAN, and the change in that from the perfect film, in eV", "rows": ["O 95 (In2Zn) 1.86 0.11 0.41", "In 1 (6 O) 2.50 0.00 0.27", "O 141 (In2Ga) 2.56 0.23 -0.02", "In 4 (5 O) 2.73 -0.08 0.16", "O 86 (In2GaZn) 2.88 0.40 -0.02", "O 159 (In2GaZn) 2.96 -0.08 0.11", "Zn 66 (4 O) 2.98 0.10 0.04", "In 20 (6 O) 3.28 -0.11 0.11", "O 101 (In2Zn) 3.31 -0.57 0.10", "Zn 69 (4 O) 3.35 -0.19 0.03", "Ga 34 (4 O) 3.42 0.02 0.04", "O 111 (In3Ga) 3.45 0.12 0.33", "O 120 (In2Ga) 3.50 0.44 -0.08", "O 140 (InGaZn) 3.54 -0.04 0.03", "O 160 (In2Ga) 3.57 0.09 0.10", "Ga 32 (4 O) 3.76 -0.13 -0.04", "O 109 (In2Ga) 3.77 0.10 0.08", "O 148 (In3Zn) 3.94 0.38 0.22", "O 107 (In3Ga) 3.98 -0.07 0.11"]}, "initial-state_shifts_in_r²SCAN_of_the_cell's_90_O_other_than_a_hydroxyl's": {"mean_change_from_the_perfect_film_of_the_12_within_4_Å_eV": 0.11, "greatest_eV": {"here": 1.0, "at_the_same_sites_in_the_perfect_film": 0.9}, "number_over_+0.8_eV": {"here": 2, "at_the_same_sites_in_the_perfect_film": 1}}, "rough_addition_to_the_shifts_beside_the_defect_if_it_were_alone,_with_no_background_or_free_carriers,_as_a_point_charge_in_the_film's_calculated_static_permittivity_eV": 0.2, "mean_seconds_for_one_hole_on_16_vCPUs,_with_the_last_two_starting_from_r²SCAN's_orbitals": {"the start in PBEsol": 233, "r²SCAN": 398, "LAK": 486, "HSE06": 2429}, "run_times": ["r²SCAN ground state, with core levels and field gradients, in VASP, 2 runs (161 to 162 atoms): 686 to 858 s each on 16 vCPUs (AMD EPYC).", "single points with a core hole in r²SCAN, then LAK, then HSE06, in VASP, 2 runs (162 atoms): 3,460 to 3,637 s each on 16 vCPUs (AMD EPYC).", "LAK ground state, with core levels and field gradients, in VASP (162 atoms): 745 s on 16 vCPUs (AMD EPYC).", "HSE06 ground state, with core levels and field gradients, in VASP (162 atoms): 2,916 s on 16 vCPUs (AMD EPYC)."]}